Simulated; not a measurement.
{"formula": "Pb6B10O21", "space_group": "P-1", "property": "elastic stiffness", "method": {"name": "r²SCAN, from the stresses under strains of about 1% with the atoms relaxed, at 0 K", "program": "dft", "known_error": "In our tests of r²SCAN on semiconductors and insulators without moments, the bulk modulus was typically 6% from the measured one (167 crystals), and the shear modulus 4%, mostly too high (57)."}, "notes": ["The constants are the independent ones, in Voigt's notation, with x along a and y in the plane of a and b.", "The first three moduli are a polycrystal's, as Hill's means of Reuss's and Voigt's bounds, and they give the sound speeds and the Debye temperature. The hydrostatic bulk modulus is a single crystal's, in the limit of zero pressure. The minimum conductivity is Cahill's estimate of what vibrations alone would carry in the same solid fully disordered, at high temperature, and isn't the crystal's.", "An elastically stable crystal can still have unstable vibrations.", "The values leave out spin–orbit coupling.", "The remaining notes are on the crystal's structure and ground state.", "The gap in r²SCAN is typically 20 to 30% too narrow, by our tests.", "With spin–orbit coupling a gap in r²SCAN is usually too narrow, so it needn't be nearer the real one than the gap without."], "caution": "Some of these results are doubtful; see the notes after them.", "values": {"bulk_modulus_GPa": 43.3, "shear_modulus_GPa": 27.3, "young_modulus_GPa": 67.7, "poisson_ratio": 0.24, "elastically_stable": true, "elastic_constants_GPa": {"C11": 122, "C12": 39.0, "C13": 20.0, "C22": 106, "C23": 33.9, "C33": 60.5, "C44": 35.9, "C55": 24.6, "C66": 34.5, "C14": 4.3, "C15": -13.3, "C16": 5.3, "C24": 25.5, "C25": -9.5, "C26": -1.0, "C34": 17.9, "C35": -9.9, "C36": -9.4, "C45": -1.7, "C46": -12.7, "C56": 11.9}, "density_g_per_cm3": 6.09, "hydrostatic_bulk_modulus_GPa": 33.9, "bulk_modulus_bounds_GPa": [33.9, 52.7], "shear_modulus_bounds_GPa": [22.6, 32.1], "universal_anisotropy_index": 2.7, "bulk_over_shear_modulus": 1.59, "young_moduli_along_x_y_z_GPa": [99.0, 68.9, 43.8], "linear_compressibilities_along_x_y_z_per_TPa": [5.66, 7.08, 16.7], "longitudinal_sound_speed_km_per_s": 3.62, "transverse_sound_speed_km_per_s": 2.12, "mean_sound_speed_km_per_s": 2.35, "debye_temperature_K": 302, "minimum_lattice_thermal_conductivity_W_per_m_K": 0.81}, "structure": {"cell": {"a": 6.848, "b": 7.007, "c": 11.185, "alpha": 82.92, "beta": 78.3, "gamma": 61.16}, "sites": [["Pb", "2i", 0.0344, 0.7608, 0.5898], ["Pb", "2i", 0.241, 0.2638, 0.064], ["Pb", "2i", 0.3438, 0.1433, 0.6986], ["B", "2i", 0.1674, 0.5344, 0.2979], ["B", "2i", 0.2179, 0.869, 0.9451], ["B", "2i", 0.2768, 0.8255, 0.2415], ["B", "2i", 0.4444, 0.5672, 0.796], ["B", "2i", 0.4727, 0.3291, 0.4272], ["O", "1a", 0, 0, 0], ["O", "2i", 0.0312, 0.4816, 0.7112], ["O", "2i", 0.1135, 0.7674, 0.2938], ["O", "2i", 0.2328, 0.0375, 0.2379], ["O", "2i", 0.2455, 0.4286, 0.4179], ["O", "2i", 0.2604, 0.6828, 0.8919], ["O", "2i", 0.3519, 0.4227, 0.2002], ["O", "2i", 0.3717, 0.6641, 0.6739], ["O", "2i", 0.3737, 0.9359, 0.9455], ["O", "2i", 0.4475, 0.7778, 0.471], ["O", "2i", 0.4989, 0.6697, 0.2001]], "relaxed_in": "r²SCAN", "starting_structure": "a measured one from the Crystallography Open Database"}, "ground_state": {"method": "r²SCAN", "program": "dft", "energy_above_hull_meV_per_atom": 1, "magnetic_order": "none"}, "notes_on_the_results": {"notes": ["The crystal is so anisotropic that its polycrystal's moduli are only a rough guide."]}, "run_times": {"this_property": ["r²SCAN relaxation in a fixed cell for the elastic constants, 13 runs (37 atoms, 48 k-points): from 23 s (4 steps) to 68 s (8 steps) on 16 vCPUs (AMD EPYC), summing to 11 min."]}}